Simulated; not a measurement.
{"series": "Ions by the loss of NEt2 from Ga(NEt2)ₙ, in the gas", "what_changes": "the number of NEt2 ligands, n", "about": "These values are gathered from the members' own records, and the series may have further members that aren't given here. A pair of members is compared in the methods that have both. The methods disagree on it if two put it in opposite orders, each by more than any stated margin, and it's otherwise too close to tell if one is within that margin. Signs are counted likewise. A percentage is null where the mean size is within the margin. Agreement between methods doesn't show that they're right.", "quantities": [{"quantity": "the threshold at 0 K of dissociative attachment, with the electron on what is lost, in eV", "methods_and_checks": ["A threshold is the least energy that an electron has to bring for the parts at rest, with no barrier or resonance calculated, and a negative one means that the step gives out energy. Single points in PySCF, in a triple-zeta basis with diffuse functions (quadruple zeta for CCSD(T)), on ωB97X-D3(BJ) structures, with a shared spin–orbit shift and, unless the value is vertical, zero-point energy. A member may never have been made. Each ion has the lowest form that any start reached. Other isomers weren't searched for, and may lie lower. Thresholds of attachment aren't checked against measurements."], "members": [{"member": "e⁻ + Ga(NEt2) → Ga + NEt2⁻", "ωB97M-V": 2.38, "PBE0-D3(BJ)": 2.41, "r²SCAN-D4": 2.37, "B2GP-PLYP-D3(BJ)": 2.52, "CCSD(T)": 2.44}, {"member": "e⁻ + Ga(NEt2)2 → Ga(NEt2) + NEt2⁻", "ωB97M-V": 0.29, "PBE0-D3(BJ)": 0.4, "r²SCAN-D4": 0.42, "B2GP-PLYP-D3(BJ)": 0.41}, {"member": "e⁻ + Ga(NEt2)3 → Ga(NEt2)2 + NEt2⁻", "ωB97M-V": 2.52, "PBE0-D3(BJ)": 2.4, "r²SCAN-D4": 2.21, "B2GP-PLYP-D3(BJ)": 2.56}], "agreement": {"margin": 0.05, "all methods": {"on_each_member's_sign": {"agree": 3, "disagree": 0}, "on_each_pair's_order": {"agree": 2, "disagree": 1}}, "PBE0-D3(BJ) against ωB97M-V": {"on_each_member's_sign": {"agree": 3, "disagree": 0}, "on_each_pair's_order": {"agree": 2, "disagree": 0, "too_close_to_tell": 1}, "mean_difference": 0.00667, "mean_absolute_difference_as_percent_of_the_mean_size": 5.0, "mean_absolute_difference_in_changes_between_members_as_percent_of_their_mean_size": 10.3}, "r²SCAN-D4 against ωB97M-V": {"on_each_member's_sign": {"agree": 3, "disagree": 0}, "on_each_pair's_order": {"agree": 2, "disagree": 1}, "mean_difference": -0.0633, "mean_absolute_difference_as_percent_of_the_mean_size": 8.7, "mean_absolute_difference_in_changes_between_members_as_percent_of_their_mean_size": 19.7}, "B2GP-PLYP-D3(BJ) against ωB97M-V": {"on_each_member's_sign": {"agree": 3, "disagree": 0}, "on_each_pair's_order": {"agree": 2, "disagree": 0, "too_close_to_tell": 1}, "mean_difference": 0.1, "mean_absolute_difference_as_percent_of_the_mean_size": 5.8, "mean_absolute_difference_in_changes_between_members_as_percent_of_their_mean_size": 4.5}}}, {"quantity": "the threshold at 0 K of dissociative ionisation, in eV", "methods_and_checks": ["A threshold is the least energy that an electron has to bring for the parts at rest, with no barrier or resonance calculated, and a negative one means that the step gives out energy. Single points in PySCF, in a triple-zeta basis with diffuse functions (quadruple zeta for CCSD(T)), on ωB97X-D3(BJ) structures, with a shared spin–orbit shift and, unless the value is vertical, zero-point energy. A member may never have been made. Each ion has the lowest form that any start reached. Other isomers weren't searched for, and may lie lower. The check that follows covers only the members that are marked as within it. On 16 measured thresholds of dissociative ionisation (of halomethanes, three hydrides and three carbonyls), ωB97M-V is off by a mean of 0.25 eV (2.1%), which passes the limit of 3% that was set beforehand, as do its trends."], "members": [{"member": "e⁻ + Ga(NEt2) → Ga⁺ + NEt2 + 2 e⁻", "ωB97M-V": 8.95, "PBE0-D3(BJ)": 9.02, "r²SCAN-D4": 9.13, "B2GP-PLYP-D3(BJ)": 9.14, "CCSD(T)": 9.15}, {"member": "e⁻ + Ga(NEt2)2 → Ga(NEt2)⁺ + NEt2 + 2 e⁻", "ωB97M-V": 8.14, "PBE0-D3(BJ)": 8.08, "r²SCAN-D4": 8.17, "B2GP-PLYP-D3(BJ)": 8.34}, {"member": "e⁻ + Ga(NEt2)3 → Ga(NEt2)2⁺ + NEt2 + 2 e⁻", "ωB97M-V": 8.76, "PBE0-D3(BJ)": 8.57, "r²SCAN-D4": 8.49, "B2GP-PLYP-D3(BJ)": 8.79}], "agreement": {"margin": 0.05, "all methods": {"on_each_member's_sign": {"agree": 3, "disagree": 0}, "on_each_pair's_order": {"agree": 3, "disagree": 0}}, "PBE0-D3(BJ) against ωB97M-V": {"on_each_member's_sign": {"agree": 3, "disagree": 0}, "on_each_pair's_order": {"agree": 3, "disagree": 0}, "mean_difference": -0.06, "mean_absolute_difference_as_percent_of_the_mean_size": 1.2, "mean_absolute_difference_in_changes_between_members_as_percent_of_their_mean_size": 32.1}, "r²SCAN-D4 against ωB97M-V": {"on_each_member's_sign": {"agree": 3, "disagree": 0}, "on_each_pair's_order": {"agree": 3, "disagree": 0}, "mean_difference": -0.02, "mean_absolute_difference_as_percent_of_the_mean_size": 1.9, "mean_absolute_difference_in_changes_between_members_as_percent_of_their_mean_size": 55.6}, "B2GP-PLYP-D3(BJ) against ωB97M-V": {"on_each_member's_sign": {"agree": 3, "disagree": 0}, "on_each_pair's_order": {"agree": 3, "disagree": 0}, "mean_difference": 0.14, "mean_absolute_difference_as_percent_of_the_mean_size": 1.6, "mean_absolute_difference_in_changes_between_members_as_percent_of_their_mean_size": 21.0}}}, {"quantity": "the threshold at 0 K of dissociative attachment, with the electron on what remains, in eV", "methods_and_checks": ["A threshold is the least energy that an electron has to bring for the parts at rest, with no barrier or resonance calculated, and a negative one means that the step gives out energy. Single points in PySCF, in a triple-zeta basis with diffuse functions (quadruple zeta for CCSD(T)), on ωB97X-D3(BJ) structures, with a shared spin–orbit shift and, unless the value is vertical, zero-point energy. A member may never have been made. Each ion has the lowest form that any start reached. Other isomers weren't searched for, and may lie lower. Thresholds of attachment aren't checked against measurements."], "members": [{"member": "e⁻ + Ga(NEt2) → Ga⁻ + NEt2", "note": "One determinant may give only part of the spin–orbit lowering of the free Ga⁻, so thresholds that produce it may be too high.", "ωB97M-V": 2.86, "PBE0-D3(BJ)": 2.65, "r²SCAN-D4": 2.55, "B2GP-PLYP-D3(BJ)": 3.02, "CCSD(T)": 2.92}, {"member": "e⁻ + Ga(NEt2)3 → Ga(NEt2)2⁻ + NEt2", "ωB97M-V": 1.53, "PBE0-D3(BJ)": 1.48, "r²SCAN-D4": 1.32, "B2GP-PLYP-D3(BJ)": 1.7}], "agreement": {"margin": 0.05, "all methods": {"on_each_member's_sign": {"agree": 2, "disagree": 0}, "on_each_pair's_order": {"agree": 1, "disagree": 0}}, "PBE0-D3(BJ) against ωB97M-V": {"on_each_member's_sign": {"agree": 2, "disagree": 0}, "on_each_pair's_order": {"agree": 1, "disagree": 0}, "mean_difference": -0.13, "mean_absolute_difference_as_percent_of_the_mean_size": 5.9, "mean_absolute_difference_in_changes_between_members_as_percent_of_their_mean_size": 12.0}, "r²SCAN-D4 against ωB97M-V": {"on_each_member's_sign": {"agree": 2, "disagree": 0}, "on_each_pair's_order": {"agree": 1, "disagree": 0}, "mean_difference": -0.26, "mean_absolute_difference_as_percent_of_the_mean_size": 11.8, "mean_absolute_difference_in_changes_between_members_as_percent_of_their_mean_size": 7.5}, "B2GP-PLYP-D3(BJ) against ωB97M-V": {"on_each_member's_sign": {"agree": 2, "disagree": 0}, "on_each_pair's_order": {"agree": 1, "disagree": 0}, "mean_difference": 0.165, "mean_absolute_difference_as_percent_of_the_mean_size": 7.5, "mean_absolute_difference_in_changes_between_members_as_percent_of_their_mean_size": 0.8}}}]}